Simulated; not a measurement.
{"formula": "Ru2Ge3", "space_group": "Pbcn", "property": "vacancy", "of": {"defect": "Ge vacancy", "site": ["Ge", "8d", 0.1749, 0.0666, 0.5878], "charge": 0}, "method": {"name": "r²SCAN supercell, relaxed in a fixed cell", "program": "dft", "known_error": "In 25 pure metals the vacancy's energy was 0.3 eV from the measured one on average and up to 1.1 eV off, and five vacancies other than O's in compounds with a gap were 0.2 to 1.1 eV too low; no alloy or metallic compound was checked, and of magnetic compounds only two oxides, whose O vacancies were 0.3 and 0.9 eV too high."}, "notes": ["It is in a supercell of 80 atoms that repeats every 10.9 Å.", "In the compound the chemical potential of Ge is at most its element's, and wherever it is lower, the vacancy costs less by as much.", "This functional tends to spread holes that may really be localised, with a distortion and a deep level, and no starting structure was made to localise one.", "Only the neutral defect was calculated, though in a crystal with a gap a charged one may cost less.", "An element's sites are numbered in the order in which the structure lists them.", "The remaining notes are on the crystal's structure and ground state.", "In an intermetallic compound, boride, carbide or silicide of a transition metal, the gap in r²SCAN can be too wide as well as too narrow."], "structure": {"cell": {"a": 11.462, "b": 9.248, "c": 5.726}, "sites": [["Ru", "4c", 0, 0.0434, 0.25], ["Ru", "4c", 0, 0.5741, 0.25], ["Ru", "8d", 0.2462, 0.1877, 0.2414], ["Ge", "8d", 0.074, 0.2158, 0.9591], ["Ge", "8d", 0.1344, 0.3989, 0.4025], ["Ge", "8d", 0.1749, 0.0666, 0.5878]], "relaxed_in": "r²SCAN", "starting_structure": "a calculated one from the Materials Project"}, "values": {"formation_energy_with_its_atom_put_in_its_element_eV": 2.93, "the_same_with_no_atom_moved_eV": 3.37, "element_as": "Ge (space group Fd-3m)", "change_of_net_moment_muB": 0.0}, "ground_state": {"method": "r²SCAN", "program": "dft", "energy_above_hull_meV_per_atom": 0, "magnetic_order": "none"}, "notes_on_the_results": {"notes": ["Of the sites that DFT relaxed, the cheapest is Ge3.", "Relaxing moves the nearest atoms: 5 Ru by between 0.05 Å inwards and 0.08 Å outwards; 3 Ge by between 0.16 Å inwards and 0.10 Å outwards.", "The crystal's gap in r²SCAN is 0.53 eV, and the vacancy leaves 4.0 holes in the valence band or near it. Its filled levels lie in the valence band or near it, so any electrons that it frees lie that low, which doesn't rule out a deep donor. Electrons or holes crowd the band of so small a cell, and an estimate of that, 0.57 eV, has been taken off the energy. Even so, the vacancy's energy can lie 0.5 eV from a lone one's.", "A learned potential (PET-OMat) gave DFT its first guesses, and found no other low minimum by pushing the atoms around this vacancy. Also relaxed: Ge1, 0.30 eV higher (its largest move is Ge's 0.26 Å); Ge2, 0.22 eV higher (its largest move is Ge's 0.37 Å)."]}, "run_times": {"this_property": ["The learned potential PET-OMat, relaxations of a supercell with a vacancy (79 atoms, 3 defect positions): 4.4 min on 16 vCPUs (AMD EPYC).", "r²SCAN relaxation in a fixed cell, 11 runs (8 k-points): from 85 s (80 atoms, 5 steps) to 8.1 min (79 atoms, spin-polarised, 6 steps) on 16 vCPUs (AMD EPYC), summing to 33 min.", "r²SCAN single point, 17 runs (79 atoms): from 43 s (8 k-points) to 4.2 min (36 k-points) on 16 vCPUs (AMD EPYC), summing to 42 min.", "r²SCAN single point (40 atoms, 16 k-points): 48 s on 4 vCPUs (AMD EPYC).", "Together these used 21 vCPU-hours.", "Its runs, timed or not, include those on the perfect crystal, but not any shared ones behind its element's energy."]}}